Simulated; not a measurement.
{"fragment": "H", "formula": "H", "covered_by": "H*, 12 in the cell, or 7.5 a nm²", "face": "Ru(0001)", "about": "Part of a network of reactions for the thermal atomic layer deposition of Ru on itself. The slab was cut from the crystal at rev-vdW-DF2's lattice (a = 2.711, c = 4.276 Å), and is 6.4 Å thick, with its lowest 50% of atoms held. In rev-vdW-DF2's tests of this slab with Cl, CO and an adatom, a finer k-mesh than the energies' moved an energy of adsorption by up to 0.01 eV (0.5%), a wider cell (where the site was the same) by 0.01 eV (0.6%), and more held layers by 0.07 eV (3.3%), where the percentages are of those energies' mean size.", "method": "Plane-wave PAW DFT in our DFT code. rev-vdW-DF2 made the structures and vibrations, from starts that learned potentials proposed, and r²SCAN+rVV10, optB88-vdW and RPBE are single points on those structures. optB88-vdW is close kin to rev-vdW-DF2, so their agreement shows little. RPBE has no dispersion, so it binds large fragments too weakly, to the slab and to each other. A star marks what is adsorbed. Energies are electronic, with no zero-point energy unless they say so. PET-MAD ran with D3 dispersion. The slab is Ru100, with its lowest 50 atoms held, in a cell of 1.59 nm² by 20 Å, with a dipole correction. Its k-mesh is 2×2 shifted for structures and 3×3 shifted for energies, which are extrapolated from a Gaussian smearing of 0.2 eV. Each energy had a search for lower electronic states. rev-vdW-DF2's also tested for a magnet, and the other methods have spin only where it found one. In a bond or a structure the slab's atoms are marked (s) and the layer's (l), and z is from the slab's highest atom under the layer alone. Atoms count as bonded within 1.22 times the sum of their covalent radii plus 0.1 Å, and hollows of different stacking aren't told apart. Wavenumbers are with the slab held still, so by the reduced mass the stretch of a bond to one of its atoms is too low, by up to about half where that atom is much the lighter. The layer is held still too, so the stretch of a heavy atom's bond to one of its light atoms can be several times too low. The layer's copies are spectators, and whatever the equation names is added to them. Every structure has that same count, which stay whole on the slab but are arranged anew, and its energy is taken against the layer alone, as its own search arranged it, which needn't be the lowest way. What is added can squeeze the spectators into the rest of a small cell, which can cost more than on a wide face at this coverage. Only a metal atom that is added, bare or in a complex, may bond to spectators, and not if one of its ligands is their like. Any other bond to one counts as another species, and so as another step. Whether such a layer would form, or last at a process's temperature, isn't tested here.", "the_layer_alone_in_rev-vdW-DF2": {"copies_by_their_bonds": {"H to 3 Ru": 12}}, "known_errors": ["Against 9 binding energies of H, O and small molecules on Ru, Rh and Ir, derived from measurements, the mean absolute error was 0.33 eV (29% of the mean size) in rev-vdW-DF2, 0.49 (43%) in r²SCAN+rVV10, 0.33 (29%) in optB88-vdW and 0.29 (25%) in RPBE. In rev-vdW-DF2, all of them were too strong. RPBE's error is mostly that of NH₃ and two alkanes, which it binds too weakly or not at all. In rev-vdW-DF2, 7 differences between them of over 0.2 eV (0.61 on average) were 25% off, and 100% had the right sign. So rev-vdW-DF2 missed our pass mark (0.2 eV and 25%, with differences under 50% off and 85% right in sign). Trends between faces are barely tested. No measured case had a halogen, a precursor or a large ligand, or was on Mo or a compound.", "That check is of clean faces. Among spectators only two values were checked, water's binding among O on Ru and CO's barrier to burning among O on Rh (with 0.44 of a layer, against the measured 0.5), and the mean absolute error was 0.18 eV (20% of the mean size) in rev-vdW-DF2, 0.33 (37%) in r²SCAN+rVV10, 0.18 (21%) in optB88-vdW and 0.27 (30%) in RPBE. These are too few for a pass.", "A lower arrangement may exist. A fragment that is no step's reactant has seldom had such a start.", "Of 161 random states and tops on covered faces, a search twice as long from another seed found one lower by over 0.1 eV for 29 (18%), by 1.12 eV at most, and only a higher one for 25. It found one for 1 of the 2 that had none.", "In 14 random cases with no spin in the narrower cells, VASP's r²SCAN+rVV10 gave the saddles' heights over their two ends within 0.008 eV of this program's on average (1.0% of their mean size), and 0.04 eV at worst."], "search": "The learned potential PET-MAD relaxed 56 starts, and then 32 changes to the lowest. Another learned potential relaxed the lowest again. DFT relaxed 4 of the proposed structures.", "reaction": "0.5 H2(g) → H*", "its_energy_eV": {"covered": {"rev-vdW-DF2": -0.56, "r²SCAN+rVV10": -0.66, "optB88-vdW": -0.5, "RPBE": -0.4, "range": "0.26 eV, 49% of their mean size (0.16 eV without RPBE)", "signs": "agree"}, "clean": {"rev-vdW-DF2": -0.62, "r²SCAN+rVV10": -0.73, "optB88-vdW": -0.56, "RPBE": -0.47}}, "rise_from_the_clean_face_eV": {"rev-vdW-DF2": 0.06, "r²SCAN+rVV10": 0.07, "optB88-vdW": 0.05, "RPBE": 0.07, "range": "0.02 eV, of values near zero (0.02 eV without RPBE)", "signs": "agree"}, "in_rev-vdW-DF2": {"bonded": "H to 3 Ru", "bonded_on_the_clean_face": "H to 3 Ru", "bonds_to_the_slab_Å": {"H1–Ru(s)": [1.88, 1.91, 1.91]}, "bader_charge_e": -0.25, "work_function_eV": {"the_layer_alone": 5.31, "with_it": 5.3}, "wavenumbers_cm-1": "745 832 1130", "to_the_nearest_spectators_Å": ["H1–H(l) 2.78", "H1–H(l) 2.79", "H1–H(l) 4.14"], "structure_Å": "H1 0.00 0.00 1.06; Ru(s) 0.00 -1.60 0.00; Ru(s) -1.32 0.77 -0.03; Ru(s) 1.39 0.77 -0.01; H(l) 2.78 -0.03 1.05; H(l) 1.42 -2.40 1.03; H(l) 1.39 3.90 1.07"}, "notes": ["Some of the clean face's values are from a cell of another width."], "run_times": ["a search for a fragment's layers with the learned potential PET-MAD (138 atoms): 2,236 s on 16 vCPUs (AMD EPYC).", "anneals by molecular dynamics, and relaxations with a learned potential, and not DFT (112 atoms): 96 s on one shared H100.", "relaxations with a learned potential, and not DFT, 2 runs (112 to 113 atoms): 1 s each on one shared H100.", "rev-vdW-DF2 relaxation of a slab in our DFT code, 8 runs (112 to 113 atoms): 59 to 76 s each on 16 vCPUs (AMD EPYC).", "rev-vdW-DF2 single point on a slab in our DFT code, with a search for lower electronic states, 4 runs (112 to 113 atoms): 38 to 546 s each on 16 vCPUs (AMD EPYC).", "a search for a fragment's poses with the learned potential PET-MAD (101 atoms): 45 s on 16 vCPUs (AMD EPYC).", "a search for a fragment's poses among spectators with the learned potential PET-MAD (113 atoms): 124 s on 16 vCPUs (AMD EPYC).", "r²SCAN+rVV10 single point on a slab in our DFT code, with a search for lower electronic states, 2 runs (112 to 113 atoms): 218 to 223 s each on 16 vCPUs (AMD EPYC).", "optB88-vdW single point on a slab in our DFT code, with a search for lower electronic states, 2 runs (112 to 113 atoms): 63 to 64 s each on 16 vCPUs (AMD EPYC).", "RPBE single point on a slab in our DFT code, with a search for lower electronic states, 2 runs (112 to 113 atoms): 52 to 53 s each on 16 vCPUs (AMD EPYC).", "rev-vdW-DF2 force constants of an adsorbate by finite differences in our DFT code (113 atoms): 154 s on 16 vCPUs (AMD EPYC)."]}